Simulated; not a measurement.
{"formula": "NaN3", "space_group": "R-3m", "property": "large polarons", "method": {"name": "r²SCAN, by Fröhlich's model and Feynman's solution of it, from the band masses, the Born charges and the vibrations at Γ", "program": "dft", "known_error": "In our tests on six simple semiconductors and halides, the electrons' coupling lay within 20% of the value that follows from measurements in five (listed by Devreese, arXiv:cond-mat/0004497) and was half of it in CuCl (whose measured phonon we took from memory), and holes, edges of d or f bands and compounds of Pb, Bi or Po weren't tested."}, "notes": ["Masses are in electron masses, at the polar phonons' energy from each band edge, and α is the Fröhlich coupling. The model leaves out short-range forces, which can trap a carrier whatever its α.", "Here k is in the reciprocal vectors of the cell that is given.", "The remaining notes are on the crystal's structure and ground state.", "r²SCAN makes azides too stable beside N₂. So an azide can seem stable though the real one would release energy by giving off N₂.", "The gap in r²SCAN is typically 20 to 30% too narrow, by our tests."], "caution": "Some of these results are doubtful; see the notes after them.", "values": {"electron_frohlich_coupling": 5.37, "electron_polaron_binding_meV": 228, "electron_polaron_mass_m_e": 7.6, "hole_frohlich_coupling": 7.4, "hole_polaron_binding_meV": null, "hole_polaron_mass_m_e": null, "mean_longitudinal_polar_phonon_meV": 40}, "structure": {"cell": {"a": 3.61, "c": 15.251}, "sites": [["Na", "3a", 0, 0, 0], ["N", "3b", 0, 0, 0.5], ["N", "6c", 0, 0, 0.4231]], "relaxed_in": "r²SCAN", "starting_structure": "a measured one from the Crystallography Open Database"}, "ground_state": {"method": "r²SCAN", "program": "dft", "energy_above_hull_meV_per_atom": 0, "magnetic_order": "none"}, "notes_on_the_results": {"notes": ["ε∞ is 2.27 and ε₀ is 4.58, and 1/ε∞ − 1/ε₀, as a mean over directions, is 0.224. The longitudinal polar modes that screen most lie at about 35 meV.", "Electrons, at the zone-boundary point k = (0.5, 0, 0.5): the conductivity mass is 1.5, and α uses ⟨√m⟩² = 1.5. Summed over the polar modes, α is 5.37, and with a mean phonon of 39 meV the length √(ħ/2mω) is 8.0 Å. The polaron is bound by 228 meV, and its mass is 7.6.", "Holes, at the zone-boundary point k = (0, 0, 1.5): the conductivity mass is 3.3, and α uses ⟨√m⟩² = 3.0, over 2 bands. Summed over the polar modes, α is 7.40, and with a mean phonon of 39 meV the length √(ħ/2mω) is 5.7 Å. The polaron is bound by 344 meV, and its mass is 83. The bands' mixing, which is left out, would make the polaron heavier. By direction and band, the masses run from about 1.2 to 6.5 or more, so one mass stands for them only roughly. The polaron's binding and mass count as no value, since so strongly coupled a carrier may well trap itself and hop, which a large polaron's model doesn't describe."]}, "run_times": {"this_property": ["r²SCAN DFPT Γ-point phonons, permittivity and Born charges with their ground state (4 atoms, 196 k-points, further k-points of its own for the field's response): 19 s on 4 vCPUs (Intel Xeon).", "r²SCAN single point with band energies, 3 runs (4 atoms, 196 k-points): from 5 s (bands at 7 k-points) to 7 s (bands at 98 k-points) on 4 vCPUs (Intel Xeon), summing to 18 s.", "Together these used 2.5 vCPU-minutes."]}}